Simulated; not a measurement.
{"material": "amorphous Hf₃₅Al₂₃Si₂₂Zr₂₀ oxide", "family": "amorphous high-κ oxides", "design": {"base": "Hf", "second": "Si", "second_percent": 22, "third": "Al", "third_percent": 23, "fourth": "Zr", "fourth_percent": 20, "nitrogen": 0}, "nominal_atomic_percent": {"Al": 7.97, "Hf": 12.13, "O": 65.34, "Si": 7.63, "Zr": 6.93}, "method": "One cell of this glass, which learned potentials quenched from the melt and DFT then relaxed. One cell's values scatter about the glass's. Springs kept the hot anions from pairing. So fast a quench leaves more disorder than a real glass has, and the composition may really crystallise or unmix. VASP then calculated the cells in r²SCAN+rVV10 at one k-point, without spin. A cell counts as relaxed if no force is over 0.15 eV/Å. A learned potential proposes how the ions follow a strain or a field, and directions in which it slides are pinned. That can leave one cell's modulus a fifth too high. The moduli are Voigt's averages, an upper bound. Neighbours are counted within 1.32 times the cation's usual distance to its three nearest anions, and their means are over the cations. The mean bond length averages each kind of bond's median. The formation energy is from the elements' crystals and molecules, whose runs had their own cutoff and k-meshes, with no correction. The electrons' responses are plain r²SCAN's. The spectrum is of independent electrons on a finer mesh, with the empty bands raised by HSE06's shift. Tauc's line is fitted where α is 30,000 to 200,000 per cm, and no gap is given where it ends well below the cells' lowest transitions. The index is at 633 nm, from ε∞ in a finite field, with that spectrum's dispersion.", "check_against_measurements": {"summary": "Against measurements on dense films and bulk glasses of oxides and oxynitrides, this method's mean error, and its root-mean-square error in a change, were: density 1% low and 5% (45 cases); Young's modulus 18% low and 21% (29 cases); index 1% high and 3% (34 cases); dielectric constant κ 3% low and 37% (76 cases); Tauc gap 13% low and 23% (31 cases, and 1 with no value). Over amorphous materials of all sorts, they were 1% high and 2% for 50 bond lengths, and 1% high and 13% for 53 coordination numbers. No formation energy or thermal conductivity was compared.", "properties": {"density": {"bar": "met", "least_change_taken_as_resolved": "12%"}, "Young's modulus": {"bar": "missed, with an error in a change of 21% (23% among films), against a bar of 11% and 64% for predicting no change", "least_change_taken_as_resolved": "26%"}, "refractive index": {"bar": "missed, with an error in a change of 4.1% among films, against a bar of 3.5% and 19% for predicting no change", "least_change_taken_as_resolved": "7%"}, "dielectric constant κ": {"bar": "missed, with an error in a change of 37% (45% among films), against a bar of 15% and 90% for predicting no change", "least_change_taken_as_resolved": "57%"}, "Tauc gap": {"bar": "missed, with an error in a change of 23%, against a bar of 9% and 39% for predicting no change", "least_change_taken_as_resolved": "26%"}, "mean bond length": {"bar": "missed, with an error in a change of 2.7% among films, against a bar of 2% and 22% for predicting no change", "least_change_taken_as_resolved": "4%"}, "mean coordination number": {"bar": "missed, with an error in a change of 13% (15% among films), against a bar of 10% and 69% for predicting no change", "least_change_taken_as_resolved": "17%"}}}, "atoms_in_the_cell": {"Al": 8, "Hf": 12, "O": 66, "Si": 8, "Zr": 7}, "density_g_per_cm3": 5.902, "youngs_modulus_gpa": 134.549, "mean_coordination": 5.514, "mean_bond_length_angstrom": 1.985, "formation_energy_ev_per_atom": -3.441, "static_dielectric_constant": 13.911, "refractive_index": 1.918, "tauc_gap_ev": 5.631, "bulk_modulus_gpa": 108.447, "shear_modulus_gpa": 52.021, "electronic_dielectric_constant": 3.589, "hse06_gap_between_levels_at_gamma_ev": 5.348, "failures": [], "structure_from_the_learned_potential": {"cubic_cell_side_angstrom": 10.647, "positions_angstrom": {"Al": [[0.281, 1.698, 6.14], [4.76, 5.413, 6.363], [7.826, 2.929, 1.243], [9.978, 0.679, 3.4], [1.956, 10.417, 1.444], [2.111, 7.02, 5.284], [4.57, 7.704, 4.181], [2.618, 3.239, 7.427]], "Hf": [[1.505, 0.307, 8.62], [7.857, 7.205, 5.746], [0.095, 5.162, 7.582], [6.672, 10.633, 10.305], [2.545, 10.331, 4.86], [4.65, 1.284, 2.806], [6.169, 7.154, 8.835], [2.035, 4.01, 1.646], [9.119, 2.018, 8.502], [0.417, 4.157, 4.574], [3.537, 5.318, 9.676], [8.987, 5.713, 10.066]], "O": [[3.416, 2.487, 1.726], [4.65, 8.016, 7.54], [9.544, 8.53, 6.143], [5.152, 6.575, 10.632], [4.984, 7.865, 2.434], [1.786, 2.897, 5.891], [3.099, 9.729, 8.441], [5.122, 3.57, 9.57], [0.396, 1.945, 7.954], [1.33, 0.232, 6.413], [9.924, 3.575, 6.349], [9.198, 1.034, 6.519], [4.782, 5.678, 8.096], [2.831, 3.65, 10.417], [2.247, 0.612, 10.558], [8.887, 5.935, 7.05], [8.204, 10.604, 8.824], [3.422, 1.57, 4.551], [9.027, 1.84, 1.9], [8.833, 7.953, 3.818], [9.674, 4.043, 9.047], [8.423, 0.059, 4.093], [5.795, 10.457, 3.457], [8.173, 7.539, 9.527], [3.963, 3.794, 6.276], [3.888, 6.293, 5.115], [10.606, 6.549, 9.053], [0.381, 0.525, 1.901], [7.221, 4.722, 3.644], [7.182, 8.206, 7.304], [9.99, 6.685, 0.962], [2.03, 7.833, 6.837], [0.203, 4.825, 2.704], [9.263, 5.35, 4.62], [6.268, 7.911, 4.672], [7.612, 9.865, 1.239], [2.993, 8.422, 4.39], [6.786, 0.071, 6.254], [0.643, 7.376, 4.327], [6.306, 2.814, 2.087], [6.501, 5.55, 6.085], [8.446, 4.557, 1.118], [2.392, 4.015, 3.765], [2.09, 4.7, 8.231], [5.408, 0.901, 8.897], [4.085, 10.23, 6.022], [7.508, 2.351, 5.011], [7.234, 6.962, 1.818], [7.357, 3.132, 7.728], [4.85, 3.356, 3.997], [7.11, 5.183, 9.365], [0.25, 9.923, 4.144], [1.192, 5.498, 5.86], [0.253, 9.345, 8.984], [1.578, 8.788, 1.133], [10.619, 2.033, 4.34], [5.12, 5.237, 2.144], [7.498, 2.51, 10.158], [2.976, 1.839, 8.359], [5.162, 0.739, 0.833], [3.035, 10.618, 2.775], [5.889, 9.033, 9.528], [2.728, 7.243, 9.286], [0.549, 3.008, 0.929], [2.282, 5.848, 0.75], [10.014, 1.187, 10.123]], "Si": [[10.238, 8.514, 4.612], [3.324, 3.158, 4.837], [7.913, 0.852, 5.467], [3.068, 8.18, 7.982], [6.671, 3.617, 9.138], [5.886, 4.1, 3.011], [10.366, 1.674, 0.936], [5.644, 6.678, 1.543]], "Zr": [[7.072, 9.104, 2.953], [3.912, 1.888, 10.242], [9.107, 8.875, 8.283], [7.954, 4.122, 5.764], [1.106, 7.345, 0.047], [5.339, 10.073, 7.469], [9.013, 5.86, 2.635]]}}, "structure_relaxed_by_dft": {"cubic_cell_side_angstrom": 10.636, "positions_angstrom": {"Al": [[0.282, 1.702, 6.134], [4.748, 5.412, 6.366], [7.819, 2.918, 1.239], [9.98, 0.681, 3.388], [1.966, 10.403, 1.451], [2.104, 7.003, 5.272], [4.556, 7.702, 4.174], [2.609, 3.232, 7.429]], "Hf": [[1.497, 0.313, 8.618], [7.831, 7.211, 5.742], [0.095, 5.157, 7.576], [6.659, 10.621, 10.295], [2.542, 10.314, 4.854], [4.65, 1.299, 2.802], [6.159, 7.141, 8.822], [2.025, 4.02, 1.647], [9.106, 2.016, 8.484], [0.416, 4.148, 4.564], [3.526, 5.318, 9.681], [8.968, 5.703, 10.06]], "O": [[3.402, 2.484, 1.731], [4.647, 7.996, 7.529], [9.538, 8.523, 6.148], [5.149, 6.573, 10.618], [4.967, 7.864, 2.429], [1.781, 2.894, 5.891], [3.098, 9.727, 8.424], [5.113, 3.563, 9.558], [0.4, 1.953, 7.945], [1.331, 0.233, 6.413], [9.917, 3.561, 6.346], [9.196, 1.028, 6.507], [4.767, 5.664, 8.095], [2.83, 3.648, 10.414], [2.259, 0.595, 10.551], [8.871, 5.924, 7.023], [8.197, 10.588, 8.812], [3.412, 1.563, 4.552], [9.022, 1.828, 1.89], [8.821, 7.947, 3.826], [9.655, 4.039, 9.038], [8.428, 0.057, 4.082], [5.801, 10.463, 3.459], [8.152, 7.521, 9.514], [3.952, 3.794, 6.281], [3.88, 6.286, 5.11], [10.573, 6.55, 9.027], [0.396, 0.528, 1.9], [7.198, 4.747, 3.66], [7.17, 8.218, 7.299], [9.98, 6.682, 0.96], [2.022, 7.834, 6.818], [0.212, 4.81, 2.684], [9.27, 5.321, 4.605], [6.252, 7.907, 4.661], [7.617, 9.855, 1.234], [2.971, 8.403, 4.368], [6.785, 0.082, 6.238], [0.628, 7.348, 4.327], [6.305, 2.821, 2.094], [6.488, 5.562, 6.098], [8.43, 4.547, 1.122], [2.39, 4.012, 3.762], [2.075, 4.691, 8.237], [5.411, 0.905, 8.883], [4.092, 10.182, 6.004], [7.519, 2.36, 4.987], [7.224, 6.95, 1.811], [7.353, 3.122, 7.712], [4.845, 3.351, 4.006], [7.101, 5.167, 9.354], [0.257, 9.909, 4.144], [1.197, 5.485, 5.857], [0.272, 9.311, 9.006], [1.564, 8.779, 1.16], [10.617, 2.029, 4.334], [5.098, 5.231, 2.142], [7.495, 2.504, 10.142], [2.975, 1.833, 8.356], [5.167, 0.746, 0.838], [3.049, 10.604, 2.775], [5.877, 9.024, 9.516], [2.722, 7.239, 9.269], [0.556, 3.0, 0.903], [2.264, 5.855, 0.744], [10.023, 1.166, 10.095]], "Si": [[10.226, 8.503, 4.618], [3.317, 3.152, 4.841], [7.913, 0.858, 5.451], [3.065, 8.178, 7.966], [6.659, 3.604, 9.122], [5.875, 4.105, 3.018], [10.366, 1.663, 0.923], [5.633, 6.675, 1.544]], "Zr": [[7.075, 9.111, 2.953], [3.91, 1.887, 10.235], [9.106, 8.856, 8.281], [7.944, 4.131, 5.76], [1.091, 7.368, 0.031], [5.348, 10.057, 7.456], [9.012, 5.858, 2.63]]}}, "run_times": ["melt and quench on the learned potential PET-MAD-S 1.6 (with VASP's single points, to correct its pressure), 6 runs (98 to 101 atoms): 3,477 to 7,669 s each on 4 vCPUs (AMD EPYC, Intel Xeon).", "r²SCAN+rVV10 relaxation in VASP, 6 runs (98 to 101 atoms): 256 to 394 s each on 16 vCPUs (AMD EPYC, Intel Xeon).", "r²SCAN response to a field in VASP, 4 runs (98 to 101 atoms): 1,532 to 3,021 s each on 16 vCPUs (AMD EPYC, Intel Xeon).", "r²SCAN+rVV10 force constants in VASP, 4 runs (98 to 101 atoms): 469 to 709 s each on 16 vCPUs (AMD EPYC, Intel Xeon).", "r²SCAN+rVV10 elastic constants in VASP, 5 runs (101 atoms): 713 to 1,086 s each on 16 vCPUs (AMD EPYC, Intel Xeon).", "HSE06 levels in VASP, 4 runs (98 to 101 atoms): 224 to 247 s each on 16 vCPUs (AMD EPYC, Intel Xeon).", "r²SCAN optical spectrum in VASP, 4 runs (98 to 101 atoms): 570 to 1,079 s each on 16 vCPUs (AMD EPYC).", "r²SCAN response to a field in VASP (again, by damped steps, as the Born charges had missed their sum rule) (98 atoms): 2,426 s on 16 vCPUs (AMD EPYC).", "r²SCAN+rVV10 elastic constants in VASP, with no result: 1,171 s on 16 vCPUs (AMD EPYC)."]}